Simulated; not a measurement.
{"formula": "GeSeS", "space_group": "P2_1/c", "property": "point defect", "of": {"defect": "S on Ge's site"}, "method": {"name": "r²SCAN+rVV10 supercell at one k-point, searched from several starting structures in PBEsol, corrected for its size, and set against HSE06's band edges", "program": "VASP 6.6.1, with our DFT code for the band edges and the permittivity, and pydefect 0.10.1 for the correction", "known_error": "This sort of defect wasn't checked systematically, but donors' levels deeper than 0.1 eV were 0.4 eV from measured ones on average, and anion vacancies' 0.6 eV; formation energies were 0.5 eV off for Schottky and Frenkel pairs, nearly all in halides, and a like calculation of neutral oxygen vacancies was 0.8 eV off."}, "notes": ["Charges from +2 to 0 were calculated, in a supercell of 48 atoms whose images lie 11.5 Å apart. There, at one mean-value k-point, away from Γ, VASP relaxed eleven defect structures with PBEsol, and then, with r²SCAN+rVV10, the best at each charge that the defect held. A relaxation stops, often at its first step in the second functional, once it is predicted to gain under 4 meV more in the first or 8 meV in the second, and that gain is counted. One that runs out of steps may have up to 50 meV left. The size correction (after Kumagai and Oba) uses a static permittivity of 5.7 to 8.2 by axis.", "The remaining notes are on the crystal's structure and ground state.", "The gap in r²SCAN+rVV10 is typically 20 to 30% too narrow, by our tests."], "caution": "Some of these results are doubtful; see the notes after them.", "structure": {"cell": {"a": 6.207, "b": 8.434, "c": 5.989, "beta": 99.86}, "sites": [["Ge", "4e", 0.1269, 0.1388, 0.1275], ["Se", "4e", 0.2529, 0.6076, 0.5073], ["S", "4e", 0.2533, 0.1385, 0.4985]], "relaxed_in": "r²SCAN+rVV10", "starting_structure": "a calculated one, made by putting other elements into a structure from the Materials Project or the Crystallography Open Database and relaxing it with the learned potential PET-OMat"}, "values": {"host_band_gap_eV": 2.61, "stable_charges": [2, 1, 0], "further_charges_may_be_stable": true, "transition_levels": [{"charges": "+2/+1", "above_valence_band_eV": 0.75, "below_conduction_band_eV": 1.86}, {"charges": "+1/0", "above_valence_band_eV": 0.76, "below_conduction_band_eV": 1.85}], "formation_energy_with_fermi_level_at_valence_band_top_eV": {"+2": 0.54, "+1": 1.29, "0": 2.05}, "formation_energy_with_fermi_level_in_mid_gap_eV": 2.05, "growth_for_these_energies": {"favours_the_defect": "most", "chemical_potentials_from_elements_at_0_K_eV": {"S": -0.15, "Ge": -0.9}, "in_equilibrium_with": ["the phases into which the crystal would decompose, in its place", "elemental Se", "solid GeS₂ from the Materials Project", "solid GeSe₂ from the Materials Project"]}, "opposite_growth": {"chemical_potentials_from_elements_at_0_K_eV": {"S": -0.57, "Ge": -0.07}, "in_equilibrium_with": ["the phases into which the crystal would decompose, in its place", "solid GeS₂ from the Materials Project", "solid GeSe₂ from the Materials Project", "solid GeSe from Alexandria"], "adds_to_formation_energy_eV": 1.26}, "unpaired_electrons": {"+2": 0, "+1": 1, "0": 0}, "capture_of_a_carrier": {"charge_before": 1, "captures": "electron", "zero_phonon_line_eV": 1.86, "relaxation_energy_eV": 0.92, "mean_phonon_energy_meV": null, "huang_rhys_factor": null, "classical_barrier_to_nonradiative_capture_eV": null, "emission_peak_if_radiative_eV": 0.93, "emission_width_at_300_K_eV": 0.52}}, "ground_state": {"method": "r²SCAN+rVV10", "program": "our DFT code", "energy_above_hull_meV_per_atom": 7, "magnetic_order": "none"}, "notes_on_the_results": {"notes": ["Aligned by the mean electrostatic potential, HSE06's valence-band top lies 0.32 eV below r²SCAN+rVV10's, and its conduction-band bottom 0.32 eV above r²SCAN+rVV10's, whose gap is 1.97 eV with the supercell's settings. Unless it is said below, a deep level stays put while those edges move, so its depth changes by that edge's shift.", "At a charge of +2, it has 1 S at 2.03 Å and 1 Se at 2.25 Å, where Ge had 2 S at 2.23 Å and 2 Se at 2.37 Å (of which 1 Se is now 3.42 Å away and 1 S is now 2.89 Å away), and lies 0.4 Å off the site, and one Se atom has moved 1.3 Å away from the defect's site, and one S and one Se have formed a bond of 2.27 Å. At a charge of +1, with one unpaired electron and 69% of the atoms' spin on one Se and one S, it has 2 S at 2.04 to 2.10 Å, where Ge had 2 S at 2.23 Å and 2 Se at 2.37 Å (of which 2 Se are now 2.65 to 3.53 Å away), and lies 0.3 Å off the site, and one Se atom has moved 1.2 Å away from the defect's site, and two Se have formed a bond of 2.37 Å. At a charge of 0, it has 2 S at 2.09 to 2.42 Å and 2 Se at 2.28 to 2.56 Å, where Ge had 2 S at 2.23 Å and 2 Se at 2.37 Å, and lies 0.5 Å off the site.", "These energies put the crystal 7 meV per atom above its competing phases of other formulas, which is within the functional's error, so it is taken as level with them, which narrows the chemical potentials' range or fixes them.", "At a charge of +1 the defect can capture an electron from the conduction-band bottom, which frees 1.86 eV. The atoms then rearrange, by 18.6 amu^½ Å in mass-weighted distance, and give 0.92 eV to phonons, so the emission peaks at 0.93 eV. Of that relaxation, 0.06 eV is the correction for the cell's size, mostly for the ions' polarisation beyond it. The motion and its forces are only those within the cell. An atom moves by 1.5 Å or more, so that distance is too long if a like site lies nearer. By the forces that set off that motion, the phonons' mean energy is 15 meV, and so the Huang–Rhys factor is 62. That makes the band 0.28 eV wide at half its height in the cold, and 0.52 eV at 300 K. The two states' parabolas cross 0.24 eV up, which is the classical barrier to capture without light. Any error in HSE06's gap passes into these energies. One pair of parabolas doesn't describe so long a move, so the phonons' energy, the Huang–Rhys factor and the barrier can't be trusted. In our tests in GaN, this method's emission peaks were 0.15 to 0.9 eV too low.", "No run was made at a negative charge, since the search stops where PBEsol shows no level of the defect's own for more electrons, so such a state isn't ruled out.", "The charge +1 is stable by only 0.01 eV, which is within this method's error, so it may not be stable at all. Only the nearest neighbours are listed, so longer bonds may be left out. HSE06 often makes so wide a gap too narrow, by a few tenths of an eV or, in the widest, by over 2 eV, so levels may lie further from one edge or both than is given, and one just inside the true gap may be missed. The edges' error also passes into the formation energies of charged states, and of those with a shallow or localised carrier."]}, "run_times": {"this_property": ["Our DFT code, r²SCAN single point, 2 runs (12 atoms): 9 s (36 k-points) and 17 s (126 k-points) on 4 vCPUs (AMD EPYC).", "Our DFT code, r²SCAN single point with band energies, 2 runs (12 atoms, 36 k-points): 8 s (bands at 56 k-points) and 12 s (bands at 95 k-points) on 16 vCPUs (AMD EPYC).", "Our DFT code, r²SCAN single point with band energies, 3 runs (12 atoms): from 13 s (36 k-points, bands at 30 k-points) to 17 s (60 k-points, bands at 4 k-points) on 4 vCPUs (AMD EPYC), summing to 46 s.", "Our DFT code, HSE06 single point with band energies (12 atoms, 45 k-points, bands at 6 k-points): 2.6 min on 16 vCPUs (AMD EPYC).", "Our DFT code, r²SCAN DFPT Γ-point phonons, permittivity and Born charges with their ground state (12 atoms, 60 k-points, further k-points of its own for the field's response): 53 s on 16 vCPUs (AMD EPYC).", "pydefect, finite-size charge corrections, 9 runs: 2 to 3 s each on 4 vCPUs (AMD EPYC), summing to 20 s.", "Its runs, timed or not, include those on the perfect crystal, and any on an element, but not those behind its hull of competing phases."]}}